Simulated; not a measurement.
{"property": "energy of a planar fault", "host": "GaSb", "host_structure": "zinc-blende", "fault": "antiphase boundary on (1 1 0)", "series": ["The antiphase boundary on (1 1 0) in zinc-blende crystals", "Planar faults in zinc-blende GaSb"], "definition": "The energy is the excess over the perfect crystal, for each unit of the fault's area. The two elements change places across the boundary, so that as built like atoms bond, as many of each.", "method": "r²SCAN, with plane waves and PAW, in a periodic cell of 56 atoms with no vacuum, and two boundaries in its 61 Å. The learned potential PET-MAD relaxed 4 shaken starts, and 4 in cells doubled in the plane. r²SCAN relaxed the ideal structure, the potential's lowest and a shake of the best, with the atoms and the cell's third vector free. No atom was added or removed. The plane waves faded out smoothly about a cutoff of 360 eV, with Gaussian smearing of 0.01 eV, and energies are taken to zero width. It was relaxed on 6×5×1 k-points, and its energy is on 11×8×1. The DFT code's search for lower electronic states ran on each final structure, and included magnetic ones. HSE06, PBEsol and LDA repeated it as single points on r²SCAN's structures, at 300, 300 and 300 eV. The structures were scaled by 0.997 for PBEsol and 0.986 for LDA, which brings the pure host to that functional's own volume. HSE06 took the coarser mesh, and its energies add r²SCAN's change from that to the finer one. TASK gave band edges alone. There is no spin–orbit coupling, and no vibration or temperature. Neighbours are listed out to 3.24 Å, or to 1.22 times the nearest one's distance if that is more.", "known_errors": "Boundaries of this sort haven't been checked against measurements. Cells half as long again moved 14 faults' energies by 1.2 mJ/m² (0.5%) on average, and at most by 9 (2.5%). A search with about three times the starts changed none of 19 boundaries drawn at random.", "fault_energy_mJ_per_m2": {"r2SCAN": 197, "HSE06": 213, "PBEsol": 172, "LDA": 177}, "agreement": "The methods agree on the sign. They span 41, or 22% of their mean size.", "band_edges": {"about": "These are one-electron levels of the repeated cell, with no exciton. Each shift is from the perfect crystal's edge, aligned by the atoms' potentials midway between faults, and a narrowing over the gap means that the bands overlap. r²SCAN looked for the edges at the crystal's valleys and along lines of the plane's zone, and the other functionals took its best k-points, which are in the cell's first two reciprocal vectors. A share is a level's within 4 Å of a fault's middle, where 29% of the atoms lie. A level that the fault binds weakly or repels depends on the faults' spacing. A shift away from the gap comes from the repetition, and a lone fault has none. Against 12 measured falls of an exciton's energy at stacking faults, HSE06's narrowing had a median error of 23% (0.03 eV). It was within 15% for six of seven faults in 4H-SiC and 78% too large for the (4,1) fault, and 31 to 52% too small in GaN, ZnO and GaAs. Other boundaries' levels weren't checked. Cells half as long again moved five narrowings by 0.02 eV (14%) on average, and more than doubled 3C-SiC's, which is polar.", "HSE06": {"perfect_gap_eV": 0.763, "narrowing_eV": 0.183, "last_filled_level": {"shift_eV": 0.168, "share_near_a_fault": 0.42, "k_in_the_plane": [0.0, 0.0]}, "first_empty_level": {"shift_eV": -0.015, "share_near_a_fault": 0.29, "k_in_the_plane": [0.0, 0.0]}}, "r2SCAN": {"perfect_gap_eV": 0.42, "narrowing_eV": 0.172, "last_filled_level": {"shift_eV": 0.16, "share_near_a_fault": 0.4, "k_in_the_plane": [0.0, 0.0]}, "first_empty_level": {"shift_eV": -0.012, "share_near_a_fault": 0.29, "k_in_the_plane": [0.0, 0.0]}}, "TASK": {"perfect_gap_eV": 0.866, "narrowing_eV": 0.214, "last_filled_level": {"shift_eV": 0.196, "share_near_a_fault": 0.43, "k_in_the_plane": [0.0, 0.0]}, "first_empty_level": {"shift_eV": -0.018, "share_near_a_fault": 0.3, "k_in_the_plane": [0.0, 0.0]}}, "agreement_on_the_narrowing": "The methods agree on the sign. They span 0.042, or 22% of their mean size."}, "at_the_fault_r2SCAN": {"energy_for_each_cell_of_the_plane_meV": 327.7, "area_of_that_cell_ang2": 26.59, "on_the_coarser_mesh_mJ_per_m2": 196, "expansion_along_the_normal_ang": 0.016, "nearest_inequivalent_atoms": [{"element": "Ga", "height_ang": -5.43, "neighbours_ang": "4 Sb at 2.654", "bader_charge_e": 0.38}, {"element": "Sb", "height_ang": -5.43, "neighbours_ang": "4 Ga at 2.656", "bader_charge_e": -0.38}, {"element": "Ga", "height_ang": -3.28, "neighbours_ang": "2 Sb at 2.652, 1 Sb at 2.658, 1 Sb at 2.670", "bader_charge_e": 0.38}, {"element": "Sb", "height_ang": -3.25, "neighbours_ang": "3 Ga at 2.652, 1 Ga at 2.669", "bader_charge_e": -0.38}, {"element": "Sb", "height_ang": -1.17, "neighbours_ang": "3 Ga at 2.671, 1 Sb at 2.834", "bader_charge_e": -0.27}, {"element": "Ga", "height_ang": -0.99, "neighbours_ang": "1 Ga at 2.438, 3 Sb at 2.671", "bader_charge_e": 0.28}]}, "starts_on_the_coarser_mesh_r2SCAN": [{"start": "the ideal structure", "atoms": 56, "energy_mJ_per_m2": 196, "sideways_move_from_the_ideal_ang": 0.1, "ended": "as the one given"}, {"start": "the potential's lowest", "atoms": 56, "energy_mJ_per_m2": 196, "sideways_move_from_the_ideal_ang": 0.09}, {"start": "a shake of the best", "atoms": 56, "energy_mJ_per_m2": 196, "sideways_move_from_the_ideal_ang": 0.1}], "perfect_crystal_r2SCAN": {"space_group": "F-43m (216)", "unstrained_cell_to_which_the_indices_refer": {"a_ang": 6.132, "b_ang": 6.132, "c_ang": 6.132, "alpha": 90.0, "beta": 90.0, "gamma": 90.0}, "bulk_modulus_at_fixed_shape_and_sites_GPa": 54, "unstrained_gap_eV": 0.42, "atoms": [{"element": "Ga", "neighbours_ang": "4 Sb at 2.655", "bader_charge_e": 0.38}, {"element": "Sb", "neighbours_ang": "4 Ga at 2.655", "bader_charge_e": -0.38}]}, "structure_r2SCAN": {"space_group": "Pnnm (58)", "cell_ang": [[4.336, 0.0, 0.0], [0.0, 6.132, 0.0], [0.0, 0.0, 60.741]], "atoms_ang": ["Ga 2.168 3.115 1.067", "Sb 0.000 4.647 1.068", "Ga 0.000 0.049 3.237", "Sb 2.168 1.581 3.235", "Ga 2.168 3.114 5.403", "Sb 0.000 4.647 5.405", "Ga 0.000 0.049 7.572", "Sb 2.168 1.581 7.571", "Ga 2.168 3.113 9.740", "Sb 0.000 4.646 9.741", "Ga 0.000 0.072 11.894", "Sb 2.168 1.599 11.918", "Ga 2.168 3.014 14.181", "Sb 0.000 4.564 14.001", "Sb 0.000 0.035 16.337", "Ga 2.168 1.585 16.157", "Sb 2.168 3.001 18.420", "Ga 0.000 4.528 18.444", "Sb 0.000 -0.046 20.597", "Ga 2.168 1.487 20.598", "Sb 2.168 3.018 22.767", "Ga 0.000 4.550 22.766", "Sb 0.000 -0.047 24.933", "Ga 2.168 1.485 24.935", "Sb 2.168 3.018 27.103", "Ga 0.000 4.551 27.101", "Sb 0.000 -0.048 29.270", "Ga 2.168 1.484 29.271", "Sb 2.168 3.018 31.439", "Ga 0.000 4.550 31.438", "Sb 0.000 -0.048 33.605", "Ga 2.168 1.484 33.607", "Sb 2.168 3.019 35.775", "Ga 0.000 4.551 35.773", "Sb 0.000 -0.048 37.941", "Ga 2.168 1.484 37.943", "Sb 2.168 3.020 40.112", "Ga 0.000 4.553 40.110", "Sb 0.000 -0.066 42.289", "Ga 2.168 1.461 42.265", "Sb 2.168 3.101 44.371", "Ga 0.000 4.652 44.552", "Ga 0.000 -0.052 46.528", "Sb 2.168 1.498 46.708", "Ga 2.168 3.138 48.815", "Sb 0.000 4.665 48.790", "Ga 0.000 0.047 50.969", "Sb 2.168 1.579 50.967", "Ga 2.168 3.115 53.136", "Sb 0.000 4.647 53.138", "Ga 0.000 0.048 55.306", "Sb 2.168 1.580 55.304", "Ga 2.168 3.115 57.472", "Sb 0.000 4.647 57.474", "Ga 0.000 0.049 59.642", "Sb 2.168 1.581 59.640"]}, "run_times": ["r²SCAN relaxation of the perfect crystal, in the DFT code (2 atoms): 9 s on 8 vCPUs (AMD EPYC).", "a search of a boundary's structures on the learned potential PET-MAD (56 atoms): 41 s on 16 vCPUs (AMD EPYC).", "r²SCAN relaxation of a fault, with single points of it and of the perfect crystal, in the DFT code (56 atoms): 1,504 s on 16 vCPUs (Intel Xeon).", "HSE06 single points on r²SCAN's structures, in the DFT code (56 atoms): 2,196 s on 16 vCPUs (AMD EPYC 9755).", "PBEsol search for the perfect crystal's volume, in the DFT code (2 atoms): 5 s on 8 vCPUs (AMD EPYC).", "PBEsol single points on r²SCAN's structures, in the DFT code (56 atoms): 364 s on 16 vCPUs (Intel Xeon).", "LDA search for the perfect crystal's volume, in the DFT code (2 atoms): 4 s on 8 vCPUs (AMD EPYC).", "LDA single points on r²SCAN's structures, in the DFT code (56 atoms): 253 s on 16 vCPUs (Intel Xeon).", "TASK single points on r²SCAN's structures, in the DFT code (56 atoms): 459 s on 16 vCPUs (AMD EPYC)."]}